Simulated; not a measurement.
{"formula": "RbBi3O4I2", "space_group": "Amm2", "property": "refractive index and optical absorption", "method": {"name": "r²SCAN with spin–orbit coupling, by independent particles, with the shift that would give HSE06's gap without the coupling, and without excitons, local fields or phonons", "program": "dft", "known_error": "In our tests it missed 15 measured gaps of compounds of Tl, Pb or Bi by 0.4 eV on average, mostly too low, and eight refractive indices were 4% too high."}, "notes": ["Each transition is smeared by 0.1 eV, which limits how well an onset is placed.", "The remaining notes are on the crystal's structure and ground state.", "With spin–orbit coupling a gap in r²SCAN is usually too narrow, so it needn't be nearer the real one than the gap without."], "structure": {"cell": {"a": 5.755, "b": 5.734, "c": 14.506}, "sites": [["Rb", "2a", 0, 0, 0], ["Bi", "2a", 0, 0, 0.3013], ["Bi", "2b", 0.5, 0, 0.4475], ["Bi", "2b", 0.5, 0, 0.8006], ["O", "8f", 0.2646, 0.2353, 0.373], ["I", "2a", 0, 0, 0.6584], ["I", "2b", 0.5, 0, 0.1428]], "relaxed_in": "r²SCAN", "starting_structure": "a calculated one, made by putting other elements into a structure from the Materials Project or the Crystallography Open Database and relaxing it with the learned potential PET-OMat"}, "values": {"refractive_index_at_long_wavelengths": 2.38, "electronic_permittivity": 5.68, "refractive_index_at_589_nm": 2.65, "refractive_index_at_589_nm_by_polarisation": {"along a": 2.77, "along b": 2.78, "along c": 2.4}, "birefringence_at_long_wavelengths": 0.217, "birefringence_at_589_nm": 0.379, "abbe_number": null, "onset_of_direct_absorption_at_1_per_μm_eV": 2.26, "onset_above_band_gap_eV": 0.23, "onset_of_direct_absorption_at_10_per_μm_eV": 2.81, "direct_absorption_at_589_nm_per_μm": 0, "efficiency_of_an_ideal_solar_cell_0.5_μm_thick_by_direct_absorption_percent": 15.1}, "ground_state": {"method": "r²SCAN", "program": "dft", "energy_above_hull_meV_per_atom": 41, "magnetic_order": "none"}, "notes_on_the_results": {"notes": ["Every transition is moved up by 0.47 eV, which without the coupling would make the least direct gap 3.03 eV, as in HSE06. The coupling narrows r²SCAN's least direct gap by 0.77 eV, to 1.78 eV, which the shift makes 2.26 eV. It narrows r²SCAN's band gap by 0.56 eV, and the same change turns the 2.59 eV in HSE06 into 2.03 eV.", "Some polarisation reaches 1 per μm at 2.26 eV, and at 2.51 eV all of them do, a spread of 0.25 eV. By axis, it is first reached at 2.26 eV along a, 2.26 eV along b and 2.51 eV along c.", "Up to 9 eV, the mean ε₂, smoothed by 0.1 eV, has peaks of 5.9 at 4.2 eV, 5.9 at 4.8 eV and 5.9 at 6.6 eV.", "The mean index rises by 0.1664 from 656 to 486 nm, for an Abbe number of 10.0, which doesn't count, since the crystal absorbs at or near those wavelengths.", "Sunlight (AM1.5G) offers 14.0 mA/cm² above the band gap of 2.03 eV, of which a film 500 nm thick on a mirror, with no reflection at its front, absorbs 9.5 by direct transitions. With only the radiative loss of a perfect absorber with that gap, a film's efficiency would be 15.1%.", "Without the coupling, by the same functional and shift, absorption would reach 1 per μm at 3.03 eV, which is 0.44 eV above its band gap of 2.59 eV; the spread between polarisations would be 0.30 eV; the index at 589 nm would be 2.45; the Abbe number would be 11.1; a film's efficiency would be 3.5%.", "The remaining notes are on the crystal's structure and ground state.", "Without spin–orbit coupling, a wide gap in r²SCAN of an oxide of Bi is typically within about 10% of the measured edge of absorption."]}, "run_times": {"this_property": ["r²SCAN single point (10 atoms, 160 k-points): 28 s on 4 vCPUs (Intel Xeon).", "HSE06 single point with band energies (10 atoms, 36 k-points, bands at 3 k-points): 37 s on 16 vCPUs (Intel Xeon).", "r²SCAN+SOC single point with band energies (10 atoms, 36 k-points, with a search for the band edges over many further k-points): 18 s on 16 vCPUs (Intel Xeon).", "r²SCAN+SOC single point with independent-particle optics (10 atoms, 162 k-points, 4,374-point k-mesh for the optics, 202 bands): 23 min on 16 vCPUs (Intel Xeon).", "r²SCAN single point with independent-particle optics (10 atoms, 162 k-points, 4,374-point k-mesh for the optics, 101 bands): 2.6 min on 16 vCPUs (Intel Xeon).", "r²SCAN single point with independent-particle optics (10 atoms, 72 k-points, 101 bands, k·p interpolation between the k-points): 85 s on 4 vCPUs (Intel Xeon).", "Together these used 7.2 vCPU-hours."]}}